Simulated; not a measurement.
{"formula": "TiNi2Pt9", "space_group": "P4/mmm", "property": "magnetic ground state among collinear orders", "method": {"name": "r²SCAN", "program": "dft", "known_error": "On metals of V to Ni other than oxides and halides in our tests, it told rightly whether a magnet has a net moment or is an antiferromagnet in 82 of 96, made strong magnets' net moments 14% too large on average, and gave moments to 13 of 22 that have no magnetic order. Its competing phases and elements may have used any of our builds. Put on one zero, their energies agreed within 0.13 meV per atom in nine of ten, but about one magnetic run in fifty ended in another state."}, "notes": ["The moments are spins alone, and a site's is that within a sphere whose radius is about 0.4 of its atom's shortest bond.", "The values with spin–orbit coupling rest on a further run, with no atom moved and the spins started along c. All the others leave it out.", "Plain r²SCAN's moments in the antiferromagnetic metals that we tested were about right where the measured ones are large, but 1 to 2 μB too high where those are about 2 μB or less. Plain r²SCAN also gives moments, small or large, to many metals that have no magnetic order."], "caution": "Some of these results are doubtful; see the notes after them.", "values": {"magnetic_order": "antiferromagnetic", "kind_of_order_is_decided_in_this_method": true, "net_moment_μB_per_formula_unit": 0.0, "site_moments_μB": {"Ti": [0.06, -0.06], "Ni": [1.02, -1.02]}, "with_spin_orbit": {"sizes_of_spin_moments_μB": {"Ni": 0.98}}, "without_it_on_the_same_k_points": {"sizes_of_spin_moments_μB": {"Ni": 1.03}}, "list_of_orders": [{"order": "the ground state's order (spins opposed in all of the Ni–Ni pairs at 3.69 Å, all at 3.88 Å and none at 7.92 Å)", "energy_meV_per_magnetic_atom": -11.8}, {"order": "spins opposed in all of the Ni–Ni pairs at 3.69 Å, all at 3.88 Å and all at 7.92 Å", "energy_meV_per_magnetic_atom": -7.8}, {"order": "parallel spins", "energy_meV_per_magnetic_atom": 0}, {"order": "spins opposed in none of the Ni–Ni pairs at 3.69 Å, none at 3.88 Å and all at 7.92 Å", "energy_meV_per_magnetic_atom": 10.5}]}, "structure": {"cell": {"a": 3.881, "c": 11.583}, "sites": [["Ti", "1a", 0, 0, 0], ["Ni", "2g", 0, 0, 0.3402], ["Pt", "1c", 0.5, 0.5, 0], ["Pt", "2e", 0, 0.5, 0.5], ["Pt", "2h", 0.5, 0.5, 0.3336], ["Pt", "4i", 0, 0.5, 0.1672]], "relaxed_in": "r²SCAN", "starting_structure": "a calculated one from the Alexandria database"}, "ground_state": {"method": "r²SCAN", "program": "dft", "energy_above_hull_meV_per_atom": 27}, "notes_on_the_results": {"notes": ["By their coarse meshes of k-points, the list's energies can be several meV off.", "Spins are opposed in all of the Ni–Ni pairs at 3.70 Å and in all at 3.88 Å.", "This is the lowest state found from 14 collinear starts. The list's distances and energies, per Ni, are from rougher runs with fewer k-points, on the structure relaxed from parallel spins. With the two compared states relaxed and with the full k-points, this state lies 9.9 meV per Ni below parallel spins. The list leaves out further states, from +11.4 up."]}}